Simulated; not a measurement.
{"what": "Modifying a surface, as before an etch: O replaced by S, on bare monoclinic HfO₂(-111)", "coverage": "14 exchanges in the cell, which is 10.7 per nm², or 14/3 for each (1×1) cell of the unreconstructed face", "series": "The coverage changes, through 1, 2, 4, 7, 9 and 14 in the cell.", "method": "Plane-wave PAW DFT in our DFT code, with a smooth cutoff centred on 570 eV, a Γ-centred 2×2 mesh, a dipole correction, and Gaussian smearing of 0.02 eV, extrapolated to zero. Slabs and gases were relaxed in r²SCAN+rVV10. RPBE, rev-vdW-DF2 and HSE06 are single points on the r²SCAN+rVV10 structures and lattice, and of those only rev-vdW-DF2 has dispersion. The cell keeps the untreated lattice, so a modified layer can be strained. Energies have no zero-point, thermal or spin–orbit terms, and none is a barrier. Each slab's energy had a search for lower electronic states, spin-polarised ones included (a lighter one in HSE06). Each gas is the lowest of a few shapes, in each functional's own lowest spin, which needn't be the measured ground state.", "starting_surface": "Hf₃₆O₇₂, over 131.0 Å². The slab was cut from the bulk crystal, with 3 trilayers, of which the lowest is held. Its back is bare and relaxed.", "search": "Basin hopping with short anneals, on the learned potentials PET-MAD-XS and PET-MAD-S (1.6), which have no spin, tried 15,705 structures, with the added atoms on the surface, in its bonds and beneath it. From the lowest, 200 more were tried on another learned potential. The lowest structures on like materials were also tried here, first on a learned potential. The surface's own atoms could move, but none was added or lost beyond the exchange, which fixes only the net composition. A structure didn't count if a molecule had come off, if two like added atoms had bonded, if one lay among the held atoms, or if it stood over 6 Å above the starting top. DFT calculated 20 of them and relaxed 13, with PET-MAD-S choosing the optimiser's steps. The lowest in this cell needn't be the real surface's form, nor one that it can reach.", "known_errors": "This surface's values haven't been checked against measurements. On elemental metals, r²SCAN+rVV10 overbound 14 measured adatoms by a mean 12% of their bonds (0.41 eV), and RPBE erred by 5%. Against nine measured enthalpies of reactions among main-group gases, the bare electronic energies were off by a mean 2% (0.16 eV) in r²SCAN+rVV10, 8% in RPBE, 5% in rev-vdW-DF2 and 2% in HSE06. Against four of tungsten's fluorides, which also lack spin–orbit coupling, r²SCAN+rVV10 overbound by a mean 7% (0.9 eV). Removal energies haven't been checked against measurements, and aren't etch rates. They can jump by several eV between coverages, with how well the hole heals. Of about 1,600 whose remaining atoms another calculation also reached, a fifth were over 10% lower with the rest in its lowest known form. RPBE's removal energies can be far below the others'. In one test each on Si, TiN and HfO₂, relaxing the slabs in RPBE at its own volume raised them by 1, 5 and 19% (up to 0.65 eV), which closed under a fifth of that difference. A second search, twice as hard and from another seed, ended over 0.05 eV a cell above or below the first in 3 of 78 plain overlayers, and in 33 of 76 rebuilt layers. Those 33 differed by a median 3% of the mean reaction energy (0.04 eV), and four by over 10%. On the same structures and one k-point, VASP differed from our DFT code by a mean 0.7% in both 173 reaction energies (0.01 eV) and 100 removal energies (0.03 eV). Lower structures can still have been missed. A rebuilt layer's shift of levels depends on the structure that its search ended in, which all the methods share. In 76 such layers a second search moved it by a mean 22% (0.24 eV) in r²SCAN+rVV10, and by up to 2 eV, with a change of sign. It moved 78 plain overlayers' shifts by a mean 4%, and seven of those by 0.05 to 0.5 eV.", "lowest_structure_in_r²SCAN+rVV10": "Back bonds broken in the cell, besides those of the atoms that were exchanged: 4. Added atoms that lie beneath a neighbour: 3. Atoms other than H, N, O, S and halogens that lie over 1.2 Å from the starting places that they best match: 2 Hf (up to 1.5 Å).", "reaction_energies_eV (negative is downhill)": [{"reaction": "O(surface) + H₂S(g) → S(surface) + H₂O(g)", "mean_from_the_starting_surface": {"r²SCAN+rVV10": 0.54, "RPBE": 0.59, "rev-vdW-DF2": 0.52, "HSE06": 0.49}, "methods_on_its_sign": "they agree", "mean_from_9_to_14_in_the_cell": {"r²SCAN+rVV10": 0.99, "RPBE": 1.06, "rev-vdW-DF2": 0.92, "HSE06": 0.96}}, {"reaction": "O(surface) + 1/2 S₂(g) → S(surface) + 1/2 O₂(g)", "mean_from_the_starting_surface": {"r²SCAN+rVV10": 2.2, "RPBE": 2.18, "rev-vdW-DF2": 2.18, "HSE06": 2.16}, "methods_on_its_sign": "they agree"}], "the_modified_layer": {"about": "All in r²SCAN+rVV10, as means over each group. For the surface's own atoms, two numbers are the values before and after the modification. Bonds are judged by distance. A back bond joins two of the starting surface's atoms, other than H and terminal groups, and counts as broken once it's 25% longer or another atom has gone into it. ICOHP (more negative for a stronger covalent bond, and not a bond energy) and the bond order ICOBI come from our DFT code's own, still provisional projection, and compare only between bonds of the same elements. Bader's charges are left out where their basins are in doubt. Löwdin's depend on the projection, and show only trends.", "added_atoms": [{"atoms": "10 S, bonded to 3 Hf", "height_over_those_Å": 1.42, "Bader_charge_e": -1.12, "Löwdin_charge_e": -0.38, "S–Hf": {"length_Å": 2.558, "range_Å": [2.41, 2.87], "ICOHP_eV": -3.96, "ICOBI": 0.68}}, {"atoms": "3 S, bonded to 4 Hf, with at least one of those over 0.6 Å above it", "height_over_those_Å": -0.36, "Bader_charge_e": -1.23, "Löwdin_charge_e": -0.42, "S–Hf": {"length_Å": 2.597, "range_Å": [2.48, 2.71], "ICOHP_eV": -3.34, "ICOBI": 0.5}}, {"atoms": "1 S, bonded to 2 Hf", "height_over_those_Å": 1.39, "Bader_charge_e": -1.07, "Löwdin_charge_e": -0.39, "S–Hf": {"length_Å": 2.428, "range_Å": [2.36, 2.5], "ICOHP_eV": -5.17, "ICOBI": 0.96}}], "lowest_and_highest_added_atom_over_the_starting_top_Å": [-2.05, 1.06], "mean_distance_to_the_nearest_like_added_atom_Å": {"S": 3.22}, "the_surface's_atoms": [{"atoms": "3 Hf, bonded to 1 S of the added atoms", "rise_Å": -0.06, "Bader_charge_e": [2.73, 2.68], "change_of_Löwdin_charge_e": -0.07, "back_bonds_an_atom": {"before": 7.0, "kept": 6.0, "lost_in_the_exchange": 1.0}, "kept_back_bonds": {"to": "O", "length_Å": [2.149, 2.125], "ICOHP_eV": [-4.35, -4.58], "ICOBI": [0.511, 0.546]}}, {"atoms": "2 Hf, bonded to 2 S of the added atoms", "rise_Å": 0.01, "Bader_charge_e": [2.69, 2.52], "change_of_Löwdin_charge_e": -0.28, "back_bonds_an_atom": {"before": 6.0, "kept": 4.0, "lost_in_the_exchange": 2.0}, "kept_back_bonds": {"to": "O", "length_Å": [2.118, 2.11], "ICOHP_eV": [-4.68, -4.65], "ICOBI": [0.573, 0.564]}}, {"atoms": "5 Hf, bonded to 3 S of the added atoms", "rise_Å": 0.05, "Bader_charge_e": [2.69, 2.5], "change_of_Löwdin_charge_e": -0.3, "back_bonds_an_atom": {"before": 6.4, "kept": 3.6, "broken": 0.2, "lost_in_the_exchange": 2.6}, "kept_back_bonds": {"to": "O", "length_Å": [2.174, 2.108], "ICOHP_eV": [-4.11, -4.63], "ICOBI": [0.505, 0.571]}}, {"atoms": "3 Hf, bonded to 4 S of the added atoms", "rise_Å": 0.44, "Bader_charge_e": [2.69, 2.42], "change_of_Löwdin_charge_e": -0.46, "back_bonds_an_atom": {"before": 6.0, "kept": 2.3, "broken": 0.3, "lost_in_the_exchange": 3.3}, "kept_back_bonds": {"to": "O", "length_Å": [2.126, 2.098], "ICOHP_eV": [-4.58, -4.77], "ICOBI": [0.559, 0.593]}}, {"atoms": "2 Hf, bonded to 5 S of the added atoms", "rise_Å": 1.13, "Bader_charge_e": [2.69, 2.25], "change_of_Löwdin_charge_e": -0.62, "back_bonds_an_atom": {"before": 6.5, "kept": 0.5, "broken": 1.0, "lost_in_the_exchange": 5.0}, "kept_back_bonds": {"to": "O", "length_Å": [2.11, 2.092], "ICOHP_eV": [-4.79, -4.62], "ICOBI": [0.578, 0.555]}}], "broken_back_bonds_in_the_cell": 4}, "levels_eV": {"about": "The edges are the highest filled and lowest empty levels on the mesh, from the vacuum over the top face. The whole slab's are often states of its untreated back, so the upper half's take only levels with a third or more of their weight above about the starting slab's middle, and can jump by 1 eV or more as a level crosses that share. They are a thin slab's, which may be surface states, and aren't the bulk's ionisation energy or electron affinity.", "edges": {"r²SCAN+rVV10": {"before": {"whole_slab": [-6.84, -2.36], "upper_half": [-6.84, -2.36]}, "after": {"whole_slab": [-6.78, -4.51], "upper_half": [-6.78, -4.51]}}, "HSE06": {"before": {"whole_slab": [-7.53, -1.91], "upper_half": [-7.53, -1.91]}, "after": {"whole_slab": [-7.15, -4.23], "upper_half": [-7.15, -4.23]}}}, "rise_of_the_vacuum_level_over_the_held_atoms'_potential": {"r²SCAN+rVV10": 1.18, "RPBE": 1.18, "rev-vdW-DF2": 1.04, "HSE06": 1.2}}, "other_structures": {"others_that_r²SCAN+rVV10_relaxed_to_within_0.01_to_0.2_eV_a_cell": 5}, "structure": {"about": "Relaxed in r²SCAN+rVV10, in Cartesian Å, and without its 44 deepest atoms.", "cell": [[11.87, 0.0, 0.0], [-4.945, 11.033, 0.0], [0.0, 0.0, 28.0]], "added": ["S 6.63 7.06 11.84", "S -2.22 5.41 11.81", "S 6.15 3.24 11.74", "S 9.47 1.37 11.67", "S 1.16 10.58 11.48", "S 1.00 3.22 11.40", "S 3.84 9.14 11.23", "S 3.57 5.23 11.10", "S -4.50 10.92 10.96", "S -1.79 8.90 10.94", "S 0.89 7.35 10.50", "S 8.50 3.52 9.15", "S 5.93 5.35 8.78", "S -0.79 1.84 8.72"], "others": ["Hf 7.40 5.08 10.81", "Hf -1.30 3.39 10.67", "Hf 7.32 1.42 10.38", "O 3.39 1.62 10.33", "Hf 4.85 7.24 10.09", "Hf -0.59 10.90 9.81", "Hf 1.53 5.13 9.67", "Hf 5.23 10.58 9.66", "Hf -1.38 6.70 9.66", "Hf 4.50 3.20 9.60", "O -0.47 4.87 9.44", "Hf -3.74 9.14 9.41", "Hf 1.60 1.61 9.36", "O 6.12 8.73 9.34", "O 5.64 1.48 9.29", "Hf 2.19 9.13 9.23", "O 8.11 0.04 8.97", "O -3.21 7.22 8.88", "O 2.49 3.53 8.83", "O -2.52 10.81 8.70", "O 3.31 7.47 8.68", "O 0.38 9.80 8.44", "O -1.08 6.66 7.64", "O 5.14 10.32 7.61", "O 4.51 2.95 7.57", "O 1.60 5.55 7.43", "O -4.00 9.24 7.28", "O 1.69 1.82 7.16", "O 2.42 9.23 7.10", "O 7.26 1.91 7.05", "Hf -2.86 7.37 6.76", "Hf 8.37 0.15 6.75", "Hf 2.79 3.76 6.73", "O 8.05 5.52 6.72", "Hf 2.94 7.15 6.57", "O -1.60 9.02 6.53", "O 4.01 5.35 6.50", "Hf -2.70 10.82 6.49", "Hf 8.47 3.50 6.46", "O -1.35 4.06 6.41", "O 4.21 0.39 6.40", "O 4.92 7.72 6.38", "O 9.63 1.66 6.33", "Hf 0.36 9.57 6.29", "Hf -0.30 2.21 6.21", "Hf 6.03 5.88 6.19", "Hf -0.12 5.69 6.09", "Hf 6.10 9.37 6.06", "Hf 5.49 1.99 6.05", "O 0.92 7.60 5.78"]}, "beyond_DFT": {"method": "The RPA is exact exchange and the random-phase approximation's correlation on PBEsol's orbitals, in our DFT code, as single points without spin on the r²SCAN+rVV10 structures, and rSE adds renormalised single excitations. The slabs have one shifted k-point, or 2×2 where that needed a large correction, and 10 Å or more of vacuum, and the response a cutoff of 200 eV, with our DFT code's own corrections for the mesh and that cutoff. A 2×2 mesh moved three such energies by at most 2%, and six with large corrections by 1 to 22% (about 0.02 eV at most). 400 eV moved three on Si(100) by about 1%. These values haven't been checked against measurements.", "k_mesh": "1×1", "reaction": "O(surface) + H₂S(g) → S(surface) + H₂O(g)", "mean_from_the_starting_surface_eV": {"RPA": 0.52, "RPA+rSE": 0.67}, "doubts": ["rSE may overbind on a metal with an empty d shell: against 13 measured adsorptions on TiO₂ it did so by a mean 29% (0.23 eV), where the plain RPA erred by 8%."]}, "run_times": ["r²SCAN+rVV10 relaxation of the starting surface in our DFT code, with other functionals' single points (108 atoms): 774 s on 16 vCPUs (AMD EPYC).", "r²SCAN+rVV10 relaxations of a gas in our DFT code, with other functionals' single points, 4 runs (2 to 3 atoms): 143 to 800 s each on 8 vCPUs (AMD EPYC).", "relaxations with the treatment undone, on the learned potential PET-MAD-S (1.6): 448 s on 16 vCPUs (AMD EPYC).", "HSE06 single points in our DFT code, from r²SCAN+rVV10's states (108 atoms): 64 s on one H200.", "basin hopping on the learned potentials PET-MAD-XS and PET-MAD-S (1.6), 2 runs (108 atoms): 2,570 to 4,022 s each on 16 vCPUs (AMD EPYC).", "random changes to structures, with no calculation: 6 s on 4 vCPUs (AMD EPYC).", "relaxations with a learned potential, and not DFT, 2 runs (108 atoms): 3 to 21 s each on one shared H100.", "r²SCAN+rVV10 relaxations of a coverage's candidates in our DFT code, with other functionals' single points (108 atoms): 5,152 s on 16 vCPUs (Intel Xeon 6975P-C).", "HSE06 single points in our DFT code, from r²SCAN+rVV10's states (108 atoms): 1,270 s on 32 vCPUs (AMD EPYC).", "the RPA on PBEsol's orbitals, in our DFT code, 3 runs (3 to 108 atoms): 13 to 60 s each on one H100.", "the RPA on PBEsol's orbitals, in our DFT code (108 atoms): 51 s on one H200."]}